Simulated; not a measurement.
{"material": "amorphous Zr₉₅Sr₅ oxide", "nominal_atomic_percent": {"O": 66.1, "Sr": 1.69, "Zr": 32.2}, "how_its_cells_were_made": "The learned potential PET-MAD-S 1.6 cooled 6 melts of about 100 atoms (starting temperature 3700 to 4000 K) at 81 to 260 K/ps, with its pressure corrected to DFT's, to 45% of their starting temperature, and then to 300 K in a few ps. VASP, in r²SCAN+rVV10 without spin, then relaxed each glass's atoms and volume at 0 K. Springs kept the hot anions from pairing. So fast a quench leaves more disorder than a real glass has, and the composition may really crystallise or unmix.", "cell": "Number 2 of 6. One cell's values scatter about the glass's.", "atoms_in_the_cell": {"O": 67, "Sr": 1, "Zr": 33}, "structure": {"method": "A learned potential's quench, last relaxed in r²SCAN+rVV10 by our DFT code.", "cubic_cell_side_angstrom": 10.699, "positions_angstrom": {"O": [[4.08, 2.29, 2.13], [3.97, 7.54, 5.8], [9.12, 2.49, 2.38], [10.51, 0.85, 5.7], [8.96, 3.08, 0.05], [5.01, 1.87, 5.02], [1.49, 6.95, 0.05], [3.44, 3.54, 10.23], [1.65, 8.99, 2.95], [2.58, 0.65, 8.32], [6.18, 6.99, 9.17], [3.36, 4.18, 3.71], [4.58, 2.87, 7.42], [2.28, 2.55, 5.76], [1.53, 5.07, 5.6], [5.81, 4.15, 0.32], [7.92, 9.85, 5.33], [8.34, 10.23, 0.14], [2.02, 4.85, 1.49], [9.73, 7.45, 6.7], [8.57, 1.17, 8.66], [7.1, 7.67, 1.49], [6.63, 10.09, 2.86], [3.78, 10.67, 2.99], [8.35, 6.29, 10.18], [4.98, 0.99, 8.94], [8.88, 4.8, 4.95], [6.48, 1.85, 2.72], [5.56, 9.85, 0.03], [8.06, 9.43, 8.23], [4.84, 5.89, 2.12], [10.58, 6.56, 4.23], [2.77, 8.37, 8.44], [0.18, 4.61, 10.11], [1.99, 3.45, 8.25], [10.67, 10.19, 7.67], [2.98, 0.16, 5.63], [3.21, 9.03, 0.75], [6.67, 0.9, 6.9], [8.48, 8.02, 3.81], [7.53, 4.97, 1.92], [10.2, 5.43, 2.0], [6.67, 7.48, 6.72], [1.44, 0.95, 3.39], [0.92, 10.28, 10.65], [0.99, 6.2, 7.98], [10.08, 8.16, 9.32], [7.17, 3.46, 8.54], [2.64, 6.75, 3.4], [9.97, 8.06, 1.71], [5.3, 9.93, 5.33], [0.21, 1.75, 9.09], [5.08, 9.46, 8.1], [10.29, 3.25, 7.0], [4.85, 8.12, 3.57], [1.29, 8.64, 5.57], [4.83, 5.02, 5.85], [1.2, 2.02, 0.98], [6.4, 1.67, 0.07], [3.65, 5.65, 8.09], [0.55, 3.32, 3.38], [6.62, 6.26, 4.26], [8.29, 1.76, 5.03], [9.74, 10.35, 3.12], [8.84, 5.28, 7.8], [3.93, 6.16, 10.63], [3.39, 0.74, 0.29]], "Sr": [[6.91, 3.84, 6.09]], "Zr": [[4.75, 7.39, 7.67], [3.67, 9.88, 9.58], [10.65, 8.59, 4.01], [6.37, 6.22, 0.41], [10.29, 5.45, 6.33], [8.69, 0.3, 6.71], [8.53, 5.98, 3.4], [4.6, 0.73, 6.84], [6.64, 0.73, 4.48], [7.41, 3.01, 1.36], [8.25, 9.23, 1.91], [3.16, 4.22, 6.65], [6.78, 10.65, 9.27], [0.83, 8.21, 7.6], [3.92, 4.16, 1.51], [3.18, 1.89, 4.02], [9.97, 10.43, 9.57], [9.25, 3.41, 8.78], [1.04, 1.62, 7.08], [8.19, 7.27, 8.27], [1.93, 10.63, 1.68], [10.19, 6.72, 0.25], [3.02, 7.2, 1.4], [10.16, 1.57, 3.83], [2.11, 2.01, 9.87], [10.61, 3.54, 1.26], [1.33, 5.16, 3.55], [5.22, 0.52, 1.57], [3.28, 9.14, 4.56], [6.59, 8.31, 4.81], [5.43, 2.97, 9.3], [4.53, 6.1, 4.18], [2.19, 5.38, 9.51]]}}, "density": {"method": "The volume that VASP's r²SCAN+rVV10 gave after the learned potential's quench.", "known_error": "It was 4% from the measured density (root mean square) in 45 oxide glasses and dense films.", "g_per_cm3": 5.65}, "thermal_conductivity": {"method": "Calculated by the harmonic theory of Allen and Feldman, in r²SCAN+rVV10 without spin, by our plane-wave PAW DFT code. That relaxed the cell's atoms again at its volume, to 0.003 eV/Å, and found its force constants by perturbation theory, at 500 eV and Γ. They were interpolated to 4×4×4 wavevectors, with the long-ranged forces of the Born charges. A mode's diffusivity sums its couplings to the others by the heat flux, and we gave that sum's delta function a Gaussian's standard deviation of 1.1 meV, which is four spacings of the lower half of the modes. The modes have Bose–Einstein statistics, and the structure is frozen at every temperature. Anharmonicity, the long free paths of sound waves, any electrons' heat and a film's interfaces are left out.", "known_error": "It usually reads low, and it failed its check on films. For about 55 bulk oxide glasses at room temperature, it gave a median 0.8 of the measured value, and 0.65 to 1.1 for eight in ten. About a quarter of those were measured as diffusivities, which we multiplied by our own heat capacities. For 19 oxide and nitride films the median was 0.8 too, but that range was 0.5 to 1.6, and it predicted the changes between one laboratory's films no better than assuming none. In–Zn and In–Ga–Zn oxides read 0.45 to 0.75, and no oxide of Hf or Zr could be checked. Other temperatures are nearly unchecked, and the cold values can be much lower still, as Si₃N₄'s was at 100 K.", "at_300_k_w_per_m_k": 1.1, "along_x_y_and_z_at_300_k_w_per_m_k": [1.12, 0.997, 1.17], "by_temperature_w_per_m_k": {"100 K": 0.519, "150 K": 0.748, "200 K": 0.909, "250 K": 1.02, "300 K": 1.1, "400 K": 1.19, "500 K": 1.24, "600 K": 1.27}}, "dielectric_response": {"method": "Perturbation theory in r²SCAN+rVV10 by our DFT code, on a shifted 2×2×2 mesh, with the ions' part from the harmonic modes at Γ. One soft mode can dominate that part in a cell.", "known_error": "These weren't themselves checked against measurements. In 356 oxide cells both constants were a median 2% above those of a method in VASP, whose static constant erred by about 25% against measured oxides. That one was 1.6 to 1.8 times too high for five of nine films with much La or Zr, and only 0.4 to 0.6 of the four highest measured constants, those of Nb₂O₅, SrTa₂O₆, LaLuO₃ and a bismuth borate.", "electronic_dielectric_constant": 4.87, "static_dielectric_constant": 25.5, "mean_born_charges_e": {"O": -2.61, "Sr": 2.66, "Zr": 5.21}}, "notes_on_the_results": {"remarks": ["2 of the 6 melts showed Bragg peaks at first, and ended amorphous only when cooled again, faster."]}, "run_times": ["r²SCAN+rVV10 relaxation, perturbation theory with a field and Allen–Feldman sums in our DFT code (101 atoms): 603 s on 16 vCPUs (AMD EPYC)."]}